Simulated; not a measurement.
{"formula": "Sr2Bi3V3O14", "space_group": "P-1", "property": "band gap", "method": {"name": "HSE06, without phonons or spin–orbit coupling, but for the values that name the coupling", "program": "dft"}, "notes": ["HSE06's band edges were sought on its k-mesh, at points where the ground state's bands lie at or near their edges, and where its own levels pointed to a narrower gap. So a place that symmetry doesn't fix is usually taken from those bands, and is only rough.", "The change that spin–orbit coupling makes to the gap is from HSE06 made self-consistent with it.", "HSE06's band edges weren't searched for again with the coupling, so its gap with that may really be narrower.", "Coordinates of k are in the reciprocal axes of the conventional cell."], "caution": "The crystal's structure or ground state is in some doubt; see the notes after the results.", "values": {"band_gap_eV": 4.18, "gap_type": "indirect", "valence_top_at": "zone-boundary point k = (0.5, 0, −0.5)", "conduction_bottom_at": "zone-boundary point k = (0, 0.5, −0.5)", "least_direct_gap_eV": 4.27, "least_direct_gap_at": "near k = (0.02, 0.21, −0.22)", "band_gap_with_spin_orbit_eV": 3.97, "least_direct_gap_with_spin_orbit_eV": 4.06}, "structure": {"cell": {"a": 7.227, "b": 7.112, "c": 14.374, "alpha": 100.13, "beta": 97.17, "gamma": 111.47}, "sites": [["Sr", "2i", 0.2289, 0.1109, 0.4294], ["Sr", "2i", 0.2572, 0.0843, 0.9424], ["Bi", "2i", 0.2059, 0.8451, 0.1691], ["Bi", "2i", 0.294, 0.3665, 0.2034], ["Bi", "2i", 0.2672, 0.6848, 0.6673], ["V", "2i", 0.2258, 0.6267, 0.421], ["V", "2i", 0.2387, 0.1749, 0.6993], ["V", "2i", 0.2736, 0.6115, 0.9263], ["O", "2i", 0.0013, 0.3627, 0.5678], ["O", "2i", 0.0098, 0.1303, 0.7316], ["O", "2i", 0.1194, 0.3742, 0.9401], ["O", "2i", 0.1217, 0.0608, 0.107], ["O", "2i", 0.1613, 0.6798, 0.8352], ["O", "2i", 0.1712, 0.3812, 0.3504], ["O", "2i", 0.1778, 0.0122, 0.5893], ["O", "2i", 0.3412, 0.8096, 0.3652], ["O", "2i", 0.3395, 0.8159, 0.0268], ["O", "2i", 0.4012, 0.1632, 0.2654], ["O", "2i", 0.3858, 0.6715, 0.5333], ["O", "2i", 0.3693, 0.4399, 0.6981], ["O", "2i", 0.3771, 0.1086, 0.7805], ["O", "2i", 0.5043, 0.6114, 0.9088]], "relaxed_in": "r²SCAN", "starting_structure": "a calculated one from the Materials Project"}, "ground_state": {"method": "r²SCAN", "program": "dft", "energy_above_hull_meV_per_atom": 3, "band_gap_eV": 3.28, "band_gap_with_spin_orbit_eV": 3.15, "magnetic_order": "none"}, "notes_on_the_results": {"notes": ["The remaining notes are on the crystal's structure and ground state.", "The ground state's band edges weren't searched for again with spin–orbit coupling, so its gap with that may be too wide."], "on_the_method": {"known_error": "In our tests on 35 oxides of early transition metals to which it gave over 4 eV, HSE06's gap was always wider than the measured one, mostly an edge of absorption, by 1.0 eV on average."}}, "run_times": {"this_property": ["HSE06 single point with band energies, 2 runs (44 atoms): 31 s (8 k-points, bands at 2 k-points) and 52 s (12 k-points, bands at 7 k-points) on 32 vCPUs (AMD EPYC).", "HSE06+SOC single point with band energies (44 atoms, 8 k-points, bands at 2 k-points): 3.5 min on 32 vCPUs (AMD EPYC).", "Together these used 2.6 vCPU-hours."]}}